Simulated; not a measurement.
{"formula": "Cs2KTlCl6", "space_group": "Fm-3m", "property": "orbital make-up of the electronic states", "method": {"name": "r²SCAN+rVV10, with Löwdin's projections of the states", "program": "our DFT code", "known_error": "In our tests on 61 crystals, our DFT code and VASP agreed within 0.05 eV on a centre and 1 point on a share nine times in ten, but another choice of orbitals often changes a share by 10 to 60% of itself, and typically moves a centre by 0.1 eV, or by 0.3 for an early metal's d and 0.7 for a metal's p."}, "notes": ["Our DFT code projects the states on free atoms' orbitals, made orthogonal by Löwdin's method, and our own script averages over energy, so counts and shares are approximate.", "A shell's centre is the mean energy of the middle 80% of its filled states, over all its element's atoms, and its marks are the means around their 10% and 90% points. Its count includes its share of the bonds, so a formally empty shell has one too.", "Energies are from the valence-band top, and states are counted down to −17 eV. A shell may have gaps between its marks, so its centre is a mean and needn't be a level. Weight in a distant band can pull a mark far out, and the centre too.", "The shares of the highest filled and the lowest empty state are means over any states that are degenerate with them. Those within 0.3 eV can differ, since a flatter band nearby can outweigh that state.", "The rest of the states lies in shells that aren't named, such as most elements' outer s, or in no orbital, as between the atoms. Most metals' empty p shells aren't projected on, so their neighbours' counts and shares take in part of that weight.", "The empty d shell of Cs isn't projected on, so the other atoms' shares take in part of that weight.", "These states are calculated without spin–orbit coupling, which would split Cs 5p and Tl 6p.", "The remaining notes are on the crystal's structure and ground state.", "The gap of a halide in r²SCAN+rVV10 is typically 25 to 35% too narrow, by our tests."], "values": {"filled_shells": {"Cs 5p": {"electrons_per_atom": 6.0, "centre_eV": -5.95, "lower_mark_eV": -6.0, "upper_mark_eV": -5.9}, "K 3p": {"electrons_per_atom": 6.0, "centre_eV": -10.86, "lower_mark_eV": -11.0, "upper_mark_eV": -10.8}, "Tl 6s": {"electrons_per_atom": 1.0, "centre_eV": -5.57, "lower_mark_eV": -13.3, "upper_mark_eV": -4.8}, "Tl 6p": {"electrons_per_atom": 1.4, "centre_eV": null, "lower_mark_eV": null, "upper_mark_eV": -2.0}, "Cl 3p": {"electrons_per_atom": 5.6, "centre_eV": -0.79, "lower_mark_eV": -2.4, "upper_mark_eV": -0.2}}, "shares_within_0.3_eV_of_the_valence_band_top_percent": {"Cl 3p": 98, "the rest": 2}, "shares_within_0.3_eV_of_the_conduction_band_bottom_percent": {"Tl 6s": 44, "Cl 3p": 41, "the rest": 15}, "shares_of_the_highest_filled_state_percent": {"Cl 3p": 100}, "shares_of_the_lowest_empty_state_percent": {"Tl 6s": 43, "Cl 3p": 37, "the rest": 20}}, "structure": {"cell": {"a": 10.98}, "sites": [["Cs", "8c", 0.25, 0.25, 0.25], ["K", "4a", 0, 0, 0], ["Tl", "4b", 0.5, 0.5, 0.5], ["Cl", "24e", 0.2652, 0, 0]], "relaxed_in": "r²SCAN+rVV10", "starting_structure": "a calculated one from the Materials Project"}, "ground_state": {"method": "r²SCAN+rVV10", "program": "our DFT code", "energy_above_hull_meV_per_atom": 13, "magnetic_order": "none"}, "notes_on_the_results": {"notes": ["Part of Tl 6p lies far down, among the s bands, which pull its lower mark down to −13.3 eV, and can pull its centre too, which comes out at −6.56 eV, so neither is given as a value.", "The highest energy at which Cs 5p holds most of the states is −5.85 eV, and the next band begins 0.85 eV above that. The highest energy at which K 3p holds most of the states is −10.80 eV, and the next band begins 1.10 eV above that."]}, "run_times": {"this_property": ["Our DFT code, r²SCAN+rVV10 single point with density of states (10 atoms, 4×4×4 k-mesh, 9×9×9 k-mesh for the density of states): 5 s on 16 vCPUs (AMD EPYC)."]}}